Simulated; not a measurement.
{"formula": "ZrSe2", "space_group": "R-3m", "property": "Raman spectrum", "method": {"name": "harmonic modes at Γ, from force constants by displacements in r²SCAN+rVV10, and Born charges and Raman tensors by perturbation theory in r²SCAN, with Placzek's formula for a powder's areas at 532 nm and 300 K, off resonance", "program": "The DFT code, with our own scripts for the modes, their symmetries and their areas", "known_error": "In our tests on 40 insulators, half of 110 measured Raman lines were met within 1.4%, and nine in ten within 7%; the line of largest area was the one that is measured strongest in 8 of 10 crystals (whose spectra we took from memory), and no efficiency was set against a measured one."}, "notes": ["Strongest means of largest area. Widths aren't calculated, and a narrow line may stand taller."], "caution": "Some of these results are doubtful; see the notes after them.", "structure": {"cell": {"a": 3.792, "c": 19.047}, "sites": [["Zr", "3a", 0, 0, 0], ["Se", "6c", 0, 0, 0.2511]], "relaxed_in": "r²SCAN+rVV10", "starting_structure": "a calculated one from the Alexandria database"}, "values": {"lines_allowed_by_symmetry": 2, "strongest_line_cm-1": 195, "strongest_line_percent_of_area": 77, "strongest_line_efficiency_1e-9_per_cm_per_sr": 7800, "total_efficiency_1e-9_per_cm_per_sr": 10000, "lines": [{"frequency_cm-1": 148, "symmetry": "Eg", "area_percent_of_strongest": 30, "kinetic_energy_and_motion": "Se 100%"}, {"frequency_cm-1": 195, "symmetry": "A1g", "area_percent_of_strongest": 100, "kinetic_energy_and_motion": "Se 100%"}], "optical_modes_by_where_symmetry_allows_them": {"Raman": "A1g + Eg", "infrared": "A2u + Eu"}, "mean_electronic_permittivity": 10.03}, "ground_state": {"method": "r²SCAN+rVV10", "program": "dft", "energy_above_hull_meV_per_atom": 10, "magnetic_order": "none"}, "notes_on_the_results": {"notes": ["In the vibration at 195 cm⁻¹, with the largest move of an atom taken as 0.1 Å, the first-order changes of length include +0.06 Å for Zr–Se (2.69 Å long).", "With a least direct gap of only 1.38 eV in r²SCAN+rVV10, the Raman strengths are rough, and in our test a gap of 1.2 eV gave ZnO the wrong strongest line. They grow fast as a gap narrows, so any error in the gap shows in them, and a laser of 2.33 eV that is near the real gap, or above it, gives other strengths, by resonance.", "A separate calculation of its harmonic spectrum, by frozen waves, found no imaginary mode at its own wavevectors.", "The remaining notes are on the crystal's structure and ground state.", "The crystal lies 10 meV per atom above another structure of this formula, one from the Materials Project in space group P-3m1.", "At its size, the gap in r²SCAN+rVV10 is typically 20 to 40% too narrow, by our tests, and can be under half the real one."]}, "run_times": {"this_property": ["r²SCAN+rVV10 finite-difference Γ-point phonons with their ground state (3 atoms, 256 k-points): 9 s on 16 vCPUs (AMD EPYC).", "r²SCAN DFPT permittivity and Born charges with their ground state (3 atoms, 256 k-points, 864-point k-mesh for the density and further k-points of its own for the field's response): 36 s on 4 vCPUs (AMD EPYC).", "r²SCAN DFPT Raman tensors and χ⁽²⁾ with their ground state (3 atoms, 6×6×6 k-mesh, 17×17×17 k-mesh for the density and further k-points of its own for the field's response): 83 s on 16 vCPUs (Intel Xeon).", "Together these used 27 vCPU-minutes."]}}